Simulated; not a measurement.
{"formula": "Ga3AlP4", "space_group": "P-43m", "property": "point defect", "of": {"defect": "P on Al's site"}, "method": {"name": "DD-RSH-CAM supercell at one k-point, with the atoms relaxed from where r²SCAN left them after a search in PBEsol, and corrected for its size, with r²SCAN's changes of energy in a larger supercell of 96 atoms", "program": "VASP 6.6.1, with our DFT code for the band gap and the permittivities, and pydefect 0.10.1 for the correction", "known_error": "This sort of defect wasn't checked systematically, but donors' levels deeper than 0.1 eV were 0.4 eV from measured ones on average, and anion vacancies' 0.2 eV; those tests had no larger supercell and no relaxation in the hybrid."}, "notes": ["Only the nearest neighbours are listed, so longer bonds may be left out.", "The remaining notes are on the crystal's structure and ground state.", "The gap in r²SCAN is typically 20 to 30% too narrow, by our tests."], "caution": "Some of these results are doubtful; see the notes after them.", "values": {"host_band_gap_eV": 2.38, "stable_charges": [2, 1, 0, -1], "transition_levels": [{"charges": "+2/+1", "above_valence_band_eV": 1.36, "below_conduction_band_eV": 1.02}, {"charges": "+1/0", "above_valence_band_eV": 1.45, "below_conduction_band_eV": 0.93}, {"charges": "0/-1", "above_valence_band_eV": 2.28, "below_conduction_band_eV": 0.1}], "capture_of_a_carrier": {"charge_before": 1, "captures": "hole", "zero_phonon_line_eV": 1.36, "relaxation_energy_eV": 0.3, "mean_phonon_energy_meV": 38, "huang_rhys_factor": 7.9, "classical_barrier_to_nonradiative_capture_eV": 0.95, "emission_peak_if_radiative_eV": 1.06, "emission_width_at_300_K_eV": 0.31}}, "structure": {"cell": {"a": 5.46}, "sites": [["Ga", "3c", 0, 0.5, 0.5], ["Al", "1a", 0, 0, 0], ["P", "4e", 0.25, 0.25, 0.25]], "relaxed_in": "r²SCAN", "starting_structure": "an ordered model of a disordered alloy, made by putting other elements into a structure from the Materials Project or the Crystallography Open Database and relaxing it with the learned potential PET-OMat"}, "ground_state": {"method": "r²SCAN", "program": "our DFT code", "energy_above_hull_meV_per_atom": 3, "magnetic_order": "none"}, "notes_on_the_results": {"notes": ["Charges from +2 to −2 were calculated, in a supercell of 48 atoms whose images lie 9.5 Å apart. There, at one mean-value k-point, away from Γ, VASP relaxed 18 defect structures with PBEsol, and then, with r²SCAN, the best at each charge that the defect held. A relaxation stops, often at its first step in the second functional, once it is predicted to gain under 4 meV more in the first or 8 meV in the second, and that gain is counted. One that runs out of steps may have up to 50 meV left. The size correction (after Kumagai and Oba) uses a static permittivity of 10.9.", "VASP then relaxed the perfect cell and five of the defect's structures in DD-RSH-CAM, on the same lattice. The perfect cell's atoms moved by up to 0.01 Å, which gained 0.01 eV, and the defect's structures were given the same moves beforehand. The valence-band top is the perfect cell's highest level, moved by r²SCAN's step from its k-point to the true top, and the gap of 2.4 eV is DD-RSH-CAM's by our DFT code. DD-RSH-CAM's share of exact exchange falls from 100% at short range to 11% at long range, which is the inverse of the crystal's electronic permittivity, and is half way between at 0.4 Å.", "With r²SCAN, VASP also relaxed the states that are stable or nearly so in a larger supercell, of 96 atoms whose images lie 13.4 Å apart, and corrected them likewise. That changed their energies by +0.05 eV at +2, +0.01 eV at +1, −0.01 eV at 0, +0.06 eV at −1 and +0.34 eV at −2. DD-RSH-CAM wasn't run in that cell, and its energies at those charges are given the same changes.", "As the Fermi level rises through the gap, the defect's charge goes from +2 to +1, then 0, then −1. (+2/+1) lies 1.36 eV above the valence-band top and 1.02 eV below the conduction-band bottom. (+1/0) lies 1.45 eV above the valence-band top and 0.93 eV below the conduction-band bottom. (0/−1) lies 2.28 eV above the valence-band top and 0.10 eV below the conduction-band bottom.", "Counting from the valence-band top, the study from r²SCAN's energies, in HSE06's gap of 2.3 eV, has (+2/+1) at 1.17 eV; (+1/0) at 1.41 eV; (0/−1) at 2.09 eV. That puts (+2/+1) 1.12 eV, (+1/0) 0.89 eV and (0/−1) 0.21 eV below HSE06's conduction-band bottom.", "At a charge of +2, it has 4 P at 2.23 Å, where Al had 4 P at 2.35 Å. At a charge of +1, with one unpaired electron and 82% of the atoms' spin on five P, it has 4 P at 2.30 to 2.33 Å, where Al had 4 P at 2.35 Å. At a charge of 0, it has 3 P at 2.21 Å, where Al had 4 P at 2.35 Å, and lies 1.2 Å off the site. At a charge of −1, with one unpaired electron and 60% of the atoms' spin on two P, it has 3 P at 2.24 to 2.36 Å, where Al had 4 P at 2.35 Å, and lies 1.0 Å off the site.", "The defect's own relaxation in DD-RSH-CAM gained 0.01 eV at +2, 0.00 eV at +1, 0.01 eV at 0, 0.02 eV at −1 and 0.02 eV at −2.", "At a charge of +1 the defect can capture a hole from the valence-band top, which frees 1.36 eV. The atoms then move, by 1.3 amu^½ Å in mass-weighted distance, and give 0.30 eV to phonons, so the emission peaks at 1.06 eV. Of that relaxation, 0.07 eV is the correction for the cell's size, mostly for the ions' polarisation beyond it. The motion and its forces are only those within the cell. By the forces that set off that motion, the phonons' mean energy is 38 meV, and so the Huang–Rhys factor is 7.9. That makes the band 0.25 eV wide at half its height in the cold, and 0.31 eV at 300 K. The two states' parabolas cross 0.95 eV up, which is the classical barrier to capture without light. Any error in DD-RSH-CAM's gap passes into these energies. Stiff modes rule the phonons' mean energy, so the Huang–Rhys factor is a lower bound. This hybrid's light wasn't checked against measurement.", "The charge +1 is stable by only 0.04 eV, which is within this method's error, so it may not be stable at all. The level (0/−1) lies so near the conduction-band bottom that the charge −1 may not be stable."]}, "run_times": {"this_property": ["Our DFT code, r²SCAN DFPT permittivity and Born charges with their ground state (8 atoms, 5×5×5 k-mesh, 5×5×5 k-mesh for the density and further k-points of its own for the field's response): 25 s on 4 vCPUs (AMD EPYC).", "Our DFT code, RPA@r²SCAN dielectric matrix at one q-point with its ground state (8 atoms, 4 k-points, 679 empty bands, 150 eV screening cutoff): 6 s on 16 vCPUs (AMD EPYC).", "Our DFT code, DD-RSH-CAM single point (8 atoms, 54 k-points): 14 s on 16 vCPUs (AMD EPYC).", "Our DFT code, DD-RSH-CAM's screened stand-in single point with band energies (8 atoms, 54 k-points, bands at 2 k-points): 16 s on 16 vCPUs (AMD EPYC).", "Our DFT code, r²SCAN single point (8 atoms, 54 k-points): 4 s on 4 vCPUs (AMD EPYC).", "Our DFT code, HSE06 single point with band energies (8 atoms, 54 k-points, bands at 2 k-points): 17 s on 16 vCPUs (AMD EPYC).", "Our DFT code, r²SCAN single point with band energies (8 atoms, 108 k-points, bands at 4 k-points): 5 s on 4 vCPUs (AMD EPYC).", "Our DFT code, r²SCAN DFPT Γ-point phonons, permittivity and Born charges with their ground state (8 atoms, 5×5×5 k-mesh, 5×5×5 k-mesh for the density and further k-points of its own for the field's response): 19 s on 16 vCPUs (AMD EPYC).", "pydefect, finite-size charge corrections, 27 runs: 1 to 3 s each on 4 vCPUs, summing to 57 s.", "Its runs, timed or not, include those on the perfect crystal, and the semilocal search for the defect's structures."]}}